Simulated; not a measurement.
{"formula": "CaSb2O6", "space_group": "P-31m", "property": "Seebeck coefficient against doping and temperature", "of": {"carriers": "holes"}, "method": {"name": "Boltzmann equation at a constant relaxation time, on HSE06's bands with spin–orbit coupling, as our own script fitted them to its levels and r²SCAN's", "program": "The DFT code and BoltzTraP2 26.3.1"}, "notes": ["BoltzTraP2 interpolated the bands from 75 k-points that symmetry leaves distinct, and misses further points near the edges by about 4 meV.", "Each mass is that of one parabolic band with as many holes and the same conductivity or Seebeck coefficient.", "The values without an axis are for grains of all orientations side by side.", "While one sign of carrier conducts, the coefficient depends on how the relaxation time changes with energy, and not on its length. The second set of values has scattering in proportion to the density of states, which in doped crystals missed measurements by more, nearly always falling short, and sometimes had the wrong sign.", "Doping only moves the Fermi level in the static crystal's bands, which is crude at 10²¹ per cm³. Phonon drag and polarons are left out, and whether the crystal can be so doped or so heated isn't calculated.", "The remaining notes are on the crystal's structure and ground state.", "The gap in r²SCAN is typically 20 to 30% too narrow, by our tests."], "caution": "Some of these results are doubtful; see the notes after them.", "structure": {"cell": {"a": 5.257, "c": 5.032}, "sites": [["Ca", "1a", 0, 0, 0], ["Sb", "2d", "1/3", "2/3", 0.5], ["O", "6k", 0.3682, 0, 0.2832]], "relaxed_in": "r²SCAN", "starting_structure": "a measured one from the Crystallography Open Database"}, "values": {"net_doping_per_cm3": [1e+18, 1e+19, 1e+20, 1e+21], "seebeck_coefficient_microvolt_per_K": {"300 K": [761, 563, 367, 190], "600 K": [861, 663, 465, 270], "900 K": [901, 703, 504, 307]}, "seebeck_coefficient_with_scattering_by_density_of_states_microvolt_per_K": {"300 K": [674, 476, 280, 106], "600 K": [796, 598, 400, 212], "900 K": [862, 664, 466, 272]}, "seebeck_coefficient_by_axis_microvolt_per_K": {"a": {"300 K": [764, 566, 370, 193], "600 K": [863, 665, 467, 272], "900 K": [908, 710, 512, 315]}, "c": {"300 K": [760, 562, 366, 189], "600 K": [860, 661, 464, 269], "900 K": [896, 698, 500, 302]}}, "conductivity_over_relaxation_time_1e18_per_ohm_m_s": {"300 K": [0.0056, 0.056, 0.55, 4.9], "600 K": [0.0039, 0.039, 0.39, 3.7], "900 K": [0.0031, 0.031, 0.31, 3.1]}, "conductivity_over_relaxation_time_by_axis_1e18_per_ohm_m_s": {"a": {"300 K": [0.0032, 0.032, 0.32, 2.9], "600 K": [0.0023, 0.023, 0.23, 2.2], "900 K": [0.0019, 0.019, 0.19, 1.8]}, "c": {"300 K": [0.01, 0.1, 1.0, 9.0], "600 K": [0.0071, 0.071, 0.7, 6.7], "900 K": [0.0057, 0.057, 0.56, 5.5]}}, "fermi_level_below_the_valence_band_top_eV": {"300 K": [-0.16, -0.1, -0.04, 0.03], "600 K": [-0.4, -0.28, -0.16, -0.03], "900 K": [-0.65, -0.47, -0.29, -0.11]}, "conductivity_mass_in_electron_masses": {"300 K": [5.0, 5.1, 5.1, 5.7], "600 K": [7.3, 7.3, 7.3, 7.6], "900 K": [9.0, 9.0, 9.0, 9.2]}, "seebeck_mass_in_electron_masses": {"300 K": [8.0, 8.0, 8.1, 8.8], "600 K": [8.6, 8.6, 8.6, 8.7], "900 K": [7.8, 7.8, 7.8, 7.7]}, "highest_power_factor_over_relaxation_time_1e10_W_per_m_K2_s": {"300 K": 18, "600 K": 27, "900 K": 29}, "doping_at_that_power_factor_per_cm3": {"300 K": 1e+21, "600 K": 1e+21, "900 K": 1e+21}, "seebeck_coefficient_at_that_power_factor_microvolt_per_K": {"300 K": 190, "600 K": 270, "900 K": 307}, "gap_of_these_bands_eV": 4.79}, "ground_state": {"method": "r²SCAN", "program": "dft", "energy_above_hull_meV_per_atom": 0, "magnetic_order": "none"}, "notes_on_the_results": {"notes": ["The holes are so heavy that they may hop rather than move in bands, which the calculation assumes.", "The bands are r²SCAN's, corrected by a fit to HSE06's own levels at 44 k-points. Near the edges the fit misses a point that is left out of it by about 7 meV, on average.", "The bands have a gap of 4.79 eV, against a gap of 3.68 eV in r²SCAN with spin–orbit coupling.", "Within 0.3 eV of their top, the valence bands have maxima at a point near k = (0.33, 0.33, 0.24) (2 valleys), at M (3 valleys, 0.15 eV lower), at a point near k = (0.38, −0.19, 0.13) (6 valleys, 0.16 eV lower), at A (one valley, 0.19 eV lower) and further off at other points. Here k is in the reciprocal axes of the conventional cell. Valleys with a barrier of under 15 meV between them count as one.", "The highest power factor is sought among the dopings of 10¹⁷ to 10²¹ per cm³ that give the coefficient the carriers' own sign, and leave the Fermi level within 0.5 eV of the gap. At 300, 600 and 900 K it is still rising at one of those limits."], "on_the_method": {"known_error": "In our only tests with gaps over 1 eV in r²SCAN, on three oxides and TiCoSb, whose gaps reach 2.2 eV, it fell short of all 14 measured coefficients, typically by a third."}}, "run_times": {"this_property": ["r²SCAN+SOC single point with band energies, 2 runs (9 atoms, 96 k-points): 12 s (bands at 52 k-points) and 23 s (bands at 57 k-points) on 16 vCPUs (AMD EPYC).", "r²SCAN+SOC single point with band energies, 2 runs (9 atoms, 96 k-points): 11 s (bands at 6 k-points) and 15 s (bands at 13 k-points) on 4 vCPUs (AMD EPYC).", "Gaussian-process model of a hybrid's correction to the bands, 3 runs: 1 to 2 s each on 4 vCPUs (Intel Xeon), summing to 4 s.", "HSE06+SOC single point with band energies, 2 runs (9 atoms, 4×4×4 k-mesh, light settings): 55 s (bands at 13 k-points) and 62 s (bands at 18 k-points) on 16 vCPUs (AMD EPYC).", "BoltzTraP2, band interpolation and Boltzmann transport (9 atoms, 10 bands, 75 irreducible k-points): 13 s on 4 vCPUs (Intel Xeon).", "BoltzTraP2, band interpolation and search for valleys (9 atoms, 10 bands, 75 irreducible k-points): 5 s on 4 vCPUs (Intel Xeon).", "Together these used 44 vCPU-minutes."]}}